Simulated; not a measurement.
{"formula": "Y3Ir2In", "space_group": "P4/mmm", "property": "Bader charges", "method": {"name": "r²SCAN, with Bader's analysis of the density", "program": "our DFT code", "known_error": "In our tests on over 100 crystals, our DFT code's and VASP's mean charges of an element differed by 0.01 e in the median, and by about 0.3 e at most, in perchlorates, where our DFT code's match a calculation with all the electrons."}, "notes": ["Sites are numbered by element in the order of the structure's list, and are given only where an element's atoms differ by 0.05 e or more.", "A Bader charge is not an oxidation state: in a salt it's usually smaller, and in an alloy it also counts how the atoms share the space.", "Our own script averages the atoms' charges, and gives any maximum of the density on a bond between two like atoms of a non-metal or metalloid to those atoms.", "Electrons between the atoms, as in an electride, count as an atom's unless the density has a maximum there.", "The values leave out spin–orbit coupling."], "caution": "The crystal's structure or ground state is in some doubt; see the notes after the results.", "values": {"mean_charges_e": {"Y": 1.63, "Ir": -1.89, "In": -1.1}, "charges_of_unlike_sites_e": {"Y1": 1.7, "Y2": 1.59}, "mean_basin_volumes_Å3": {"Y": 15.1, "Ir": 27.5, "In": 33.3}}, "structure": {"cell": {"a": 3.382, "c": 11.691}, "sites": [["Y", "1a", 0, 0, 0], ["Y", "2g", 0, 0, 0.2968], ["Ir", "2h", 0.5, 0.5, 0.1524], ["In", "1d", 0.5, 0.5, 0.5]], "relaxed_in": "r²SCAN", "starting_structure": "a calculated one from the Alexandria database"}, "ground_state": {"method": "r²SCAN", "program": "our DFT code", "energy_above_hull_meV_per_atom": 32, "magnetic_order": "antiferromagnetic", "kind_of_order_is_decided_in_this_method": false}, "notes_on_the_results": {"notes": ["The remaining notes are on the crystal's structure and ground state.", "The magnetic order is undecided, since the lowest states are too close to rank with confidence. DFT often gives a metal weak moments that the real one lacks, so this one's may not be real."]}, "run_times": {"this_property": ["Our DFT code, r²SCAN single point with Bader charges (6 atoms, 600 k-points, spin-polarised): 2.0 min on 4 vCPUs (AMD EPYC)."]}}